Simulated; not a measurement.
{"formula": "Tl2YNpO6", "space_group": "Fm-3m", "property": "orbital make-up of the electronic states", "method": {"name": "r²SCAN, with Löwdin's projections of the states", "program": "our DFT code", "known_error": "In our tests on 61 crystals, our DFT code and VASP agreed within 0.05 eV on a centre and 1 point on a share nine times in ten, but another choice of orbitals often changes a share by 10 to 60% of itself, and typically moves a centre by 0.1 eV, or by 0.3 for an early metal's d and 0.7 for a metal's p."}, "notes": ["Our DFT code projects the states on free atoms' orbitals, made orthogonal by Löwdin's method, and our own script averages over energy, so counts and shares are approximate.", "A shell's centre is the mean energy of the middle 80% of its filled states, over all its element's atoms, and its marks are the means around their 10% and 90% points. Its count includes its share of the bonds, so a formally empty shell has one too.", "What a shell has below the lowest energy that is counted, as in the 2s bands of N, O and F, is left out, so its count can be short.", "Energies are from the valence-band top, and states are counted down to −12 eV, or −17 for Tl 6s. A shell may have gaps between its marks, so its centre is a mean and needn't be a level. Weight in a distant band can pull a mark far out, and the centre too.", "In reality the 5f states of Np are much changed by spin–orbit coupling and by correlation, which are left out, so their figures are only a rough guide.", "The shares of the highest filled and the lowest empty state are means over any states that are degenerate with them. Those within 0.3 eV can differ, since a flatter band nearby can outweigh that state.", "The rest of the states lies in shells that aren't named, such as most elements' outer s, or in no orbital, as between the atoms. Most metals' empty p shells aren't projected on, so their neighbours' counts and shares take in part of that weight.", "The d shells of Y and Np are wide enough to take in part of the neighbours' states, so their weight in the filled states can be too high.", "These states are calculated without spin–orbit coupling, which would split Tl 6p.", "The remaining notes are on the crystal's structure and ground state.", "The ground state's two gaps alone don't show whether spin–orbit coupling has inverted the bands.", "Where empty 5f levels set the gap, that in r²SCAN can be far narrower than a hybrid functional's, and we haven't tested it against measurement.", "With spin–orbit coupling a gap in r²SCAN is usually too narrow, unless the bands are inverted, so it needn't be nearer the real one than the gap without."], "values": {"filled_shells": {"Tl 6s": {"electrons_per_atom": 1.8, "centre_eV": -3.14, "lower_mark_eV": -5.5, "upper_mark_eV": -0.7}, "Tl 6p": {"electrons_per_atom": 0.5, "centre_eV": -3.27, "lower_mark_eV": -4.9, "upper_mark_eV": -1.4}, "Y 4d": {"electrons_per_atom": 1.2, "centre_eV": -3.64, "lower_mark_eV": -5.4, "upper_mark_eV": -1.8}, "Np 6d": {"electrons_per_atom": 1.8, "centre_eV": -4.35, "lower_mark_eV": -5.5, "upper_mark_eV": -3.1}, "Np 5f": {"electrons_per_atom": 3.5, "centre_eV": -2.82, "lower_mark_eV": -3.8, "upper_mark_eV": -1.8}, "O 2p": {"electrons_per_atom": 4.6, "centre_eV": -2.71, "lower_mark_eV": -4.6, "upper_mark_eV": -1.2}}, "shares_within_0.3_eV_of_the_valence_band_top_percent": {"O 2p": 68, "Tl 6s": 27, "Tl 6p": 1, "Np 5f": 1, "the rest": 4}, "shares_within_0.3_eV_of_the_conduction_band_bottom_percent": {"Np 5f": 97, "Tl 6s": 2, "O 2p": 1}, "shares_of_the_highest_filled_state_percent": {"O 2p": 70, "Tl 6s": 26, "the rest": 4}, "shares_of_the_lowest_empty_state_percent": {"Np 5f": 99, "Tl 6p": 1}}, "structure": {"cell": {"a": 8.594}, "sites": [["Tl", "8c", 0.25, 0.25, 0.25], ["Y", "4a", 0, 0, 0], ["Np", "4b", 0.5, 0.5, 0.5], ["O", "24e", 0.2646, 0, 0]], "relaxed_in": "r²SCAN", "starting_structure": "a calculated one from the Alexandria database"}, "ground_state": {"method": "r²SCAN", "program": "our DFT code", "energy_above_hull_meV_per_atom": 86, "magnetic_order": "none"}, "run_times": {"this_property": ["Our DFT code, r²SCAN single point with density of states (10 atoms, 6×6×6 k-mesh, 11×11×11 k-mesh for the density of states): 5 s on 16 vCPUs (Intel Xeon)."]}}